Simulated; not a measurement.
{"step": "MoI* → Mo* + I*", "covered_by": "Si*, 16 in the cell, or 14.3 a nm²", "face": "Mo(110)", "about": "Part of a network of reactions for the thermal atomic layer deposition of Mo on itself. The slab was cut from the crystal at rev-vdW-DF2's lattice (a = 3.149 Å), and is 6.7 Å thick, with its lowest 50% of atoms held. In rev-vdW-DF2's tests of this slab with Cl, CO and an adatom, a finer k-mesh than the energies' moved an energy of adsorption by up to 0.03 eV (1.5%), a wider cell (where the site was the same) by 0.02 eV (0.8%), and more held layers by 0.02 eV (0.9%), where the percentages are of those energies' mean size. ", "method": "Plane-wave PAW DFT in our DFT code. rev-vdW-DF2 made the structures and vibrations, from starts that learned potentials proposed, and r²SCAN+rVV10, optB88-vdW and RPBE are single points on those structures. optB88-vdW is close kin to rev-vdW-DF2, so their agreement shows little. RPBE has no dispersion, so it binds large fragments too weakly, to the slab and to each other. A star marks what is adsorbed. Energies are electronic, with no zero-point energy unless they say so. PET-MAD ran with D3 dispersion. The slab is Mo64, with its lowest 32 atoms held, in a cell of 1.12 nm² by 25 Å, with a dipole correction. Its k-mesh is 2×2 shifted for structures and 3×3 for energies, which are extrapolated from a Gaussian smearing of 0.2 eV. Each energy had a search for lower electronic states. rev-vdW-DF2's also tested for a magnet, and the other methods have spin only where it found one. In a bond or a structure the slab's atoms are marked (s) and the layer's (l), and z is from the slab's highest atom under the layer alone. Atoms count as bonded within 1.22 times the sum of their covalent radii plus 0.1 Å, and hollows of different stacking aren't told apart. Wavenumbers are with the slab held still, so by the reduced mass the stretch of a bond to one of its atoms is too low, by up to about half where that atom is much the lighter. The layer is held still too, so the stretch of a heavy atom's bond to one of its light atoms can be several times too low. The layer serves as the surface. Its atoms stay near their places in the lowest arrangement found in which all touch the slab, and none of the slab's moves by over about 1.8 Å. Each energy is taken against that layer alone. Whatever the equation names is added to the whole layer. Whether such a layer would form, or last at a process's temperature, isn't tested here. Each reactant and product is at its lowest found, in a cell of its own with the whole layer.", "the_layer_alone_in_rev-vdW-DF2": {"copies_by_their_bonds": {"Si to 3 Mo": 9, "Si to 4 Mo": 5, "Si to 2 Mo": 2}, "contacts_of_bonding_length_between_copies": {"Si–Si": 26}}, "search": "The learned potential PET-MAD began 18 scans and 40 guesses with the bonds half made, and refined the lowest. DFT tried 2 of its lowest paths, and a lower one may exist. Moves between sites are taken to be faster than the step.", "known_errors": ["Against 15 barriers of small molecules on Ru, Rh, Ir and NiAl, derived from measurements (three are those of functionals that match molecular beams, one of them RPBE), the mean absolute error was 0.41 eV (46% of the mean size) in rev-vdW-DF2, 0.50 (55%) in r²SCAN+rVV10, 0.35 (39%) in optB88-vdW and 0.16 (18%) in RPBE. On average rev-vdW-DF2 put the 7 from the gas 0.56 eV (77%) too low, the 5 splittings on the surface 0.29 eV (31%) too low and the 3 recombinations 0.28 eV (22%) too high. In rev-vdW-DF2, 29 differences between them of over 0.2 eV (0.87 on average) were 58% off, and 86% had the right sign. So rev-vdW-DF2 missed our pass mark (0.2 eV and 25%, with differences under 50% off and 85% right in sign). RPBE met it. Trends between faces are barely tested. No measured case had a halogen, a precursor or a large ligand, or was on Mo or a silicide.", "In all 26 whole reactions that were checked against tabulated enthalpies (of metal halides, carbonyls and RuO₄), all four methods put the way from the gaseous precursor to the film too far uphill, by a mean 1.6 to 1.9 eV a molecule (47% to 57% of the mean size). Their spread doesn't show this error, and how it's shared among the steps is unknown.", "That check is of clean faces. Among spectators only two values were checked, water's binding among O on Ru and CO's barrier to burning among O on Rh (with 0.44 of a layer, against the measured 0.5), and the mean absolute error was 0.18 eV (20% of the mean size) in rev-vdW-DF2, 0.33 (37%) in r²SCAN+rVV10, 0.18 (21%) in optB88-vdW and 0.27 (30%) in RPBE. These are too few for a pass.", "A lower arrangement may exist. A fragment that is no step's reactant has seldom had such a start.", "Of 161 random states and tops on covered faces, a search twice as long from another seed found one lower by over 0.1 eV for 29 (18%), by 1.12 eV at most, and only a higher one for 25. It found one for 1 of the 2 that had none.", "In 14 random cases with no spin in the narrower cells, VASP's r²SCAN+rVV10 gave the saddles' heights over their two ends within 0.008 eV of this program's on average (1.0% of their mean size), and 0.04 eV at worst."], "outcome": "The top is a saddle that was converged on DFT's forces, with a negative curvature along its mode. DFT relaxations from its two sides gave the structures before and after it. Those could stop at 0.05 eV/Å, so either may be a shelf and no true minimum.", "top_above_the_reactants_eV": {"covered": {"rev-vdW-DF2": 0.18, "r²SCAN+rVV10": 0.26, "optB88-vdW": 0.19, "RPBE": 0.02, "range": "0.24 eV, 148% of their mean size (0.08 eV without RPBE)"}, "clean": {"rev-vdW-DF2": 0.15, "r²SCAN+rVV10": 0.18, "optB88-vdW": 0.13, "RPBE": 0.11}}, "top_above_the_products_eV": {"covered": {"rev-vdW-DF2": -0.12, "r²SCAN+rVV10": 0.0, "optB88-vdW": -0.09, "RPBE": -0.34, "range": "0.34 eV, 247% of their mean size (0.12 eV without RPBE)"}, "clean": {"rev-vdW-DF2": 0.26, "r²SCAN+rVV10": 0.29, "optB88-vdW": 0.25, "RPBE": 0.26}}, "reaction_energy_eV": {"covered": {"rev-vdW-DF2": 0.3, "r²SCAN+rVV10": 0.26, "optB88-vdW": 0.28, "RPBE": 0.37, "range": "0.11 eV, 36% of their mean size (0.04 eV without RPBE)", "signs": "agree"}, "clean": {"rev-vdW-DF2": -0.11, "r²SCAN+rVV10": -0.11, "optB88-vdW": -0.12, "RPBE": -0.15}}, "rise_of_the_top_from_the_clean_face_eV": {"rev-vdW-DF2": 0.02, "r²SCAN+rVV10": 0.1, "optB88-vdW": 0.15, "RPBE": -0.18, "range": "0.33 eV, 293% of their mean size (0.13 eV without RPBE)", "signs": "differ, but only by RPBE's"}, "rates": {"about": "By transition-state theory, at kT/h over the highest in free energy of the top and the two sides, with no tunnelling, diffusion or count of equivalent paths. Where two fragments meet, a constant is per site, and is to be multiplied by both coverages. The adsorbate's atoms vibrate harmonically on a rigid slab, with imaginary modes and those under 50 cm⁻¹ raised to that, which understates the entropy of what is loosely bound. They leave out the layer's own vibrations and the entropy of its arrangements.", "°C": [200, 300, 400], "forward": {"rev-vdW-DF2_zero_point_change_to_the_top_eV": -0.01, "rev-vdW-DF2_prefactor_over_the_top_at_300_°C_per_s": "1.8e+12", "log10_rate_constant_per_s": {"rev-vdW-DF2": [9.5, 10.2, 10.7], "r²SCAN+rVV10": [9.6, 10.1, 10.4], "optB88-vdW": [9.7, 10.3, 10.8], "RPBE": [8.8, 9.6, 10.2], "range": [0.9, 0.7, 0.6], "range_without_RPBE": [0.2, 0.2, 0.4]}}, "backward": {"rev-vdW-DF2_zero_point_change_to_the_top_eV": -0.01, "rev-vdW-DF2_prefactor_over_the_top_at_300_°C_per_s": "3.0e+12", "log10_rate_constant_per_s": {"rev-vdW-DF2": [13.0, 13.1, 13.1], "r²SCAN+rVV10": [12.6, 12.6, 12.6], "optB88-vdW": [13.0, 13.1, 13.1], "RPBE": [13.0, 13.1, 13.1], "range": [0.4, 0.5, 0.5], "range_without_RPBE": [0.4, 0.5, 0.5]}}}, "in_rev-vdW-DF2": {"apart": {"MoI*": "Mo to 4 Mo and 5 Si", "Mo*": "Mo to 3 Mo and 5 Si", "I*": "I to 1 Si"}, "along_the_path": {"before": {"eV_against_the_top_on_the_structures_mesh": -0.08, "parting_Mo1–I2_Å": 2.97, "bonded": "Mo to 4 Mo and 6 Si; I to 1 Si"}, "top": {"eV_against_the_top_on_the_structures_mesh": 0.0, "parting_Mo1–I2_Å": 3.65, "bonded": "Mo to 4 Mo and 6 Si; I to 1 Si"}, "after": {"eV_against_the_top_on_the_structures_mesh": -0.05, "parting_Mo1–I2_Å": 4.32, "bonded": "Mo to 4 Mo and 6 Si; I to 1 Si"}}, "at_the_top": {"bonds_to_the_slab_Å": {"Mo1–Mo(s)": [2.56, 2.83, 2.95, 3.36], "Mo1–Si(l)": [2.6, 2.62, 2.63, 2.67, 2.74, 2.77], "I2–Si(l)": [2.5]}, "bader_charge_e": -0.15, "bader_charges_e": {"Mo1": 0.26, "I2": -0.41}, "work_function_eV": {"the_layer_alone": 4.97, "with_it": 4.88}, "wavenumbers_cm-1": "20i 31 116 136 158 168", "structure_Å": "Mo1 0.00 0.00 2.01; I2 0.87 0.90 5.44; Mo(s) -1.07 -0.84 -0.16; Mo(s) -1.93 1.75 -0.10; Mo(s) 1.68 -0.91 -0.24; Mo(s) 0.79 1.67 -0.14; Si(l) -2.59 0.39 1.97; Si(l) 1.28 -2.27 1.99; Si(l) -0.42 2.73 2.00; Si(l) 2.59 0.38 1.72; Si(l) -1.74 -2.11 1.98; Si(l) 1.42 1.90 3.22"}}, "notes": ["Where a top lies below the reactants or the products, the barrier is only the rise to the higher of those."], "doubts": ["Some of these results are doubtful; see the notes after them."], "notes_on_the_results": {"doubts": ["MoI* moves an atom of the slab or the layer by 1.06 Å, so it doesn't simply lie on the face as that was cut.", "In rev-vdW-DF2 1 of 4 starts of MoI* didn't stay as they were. The lowest of those moved an atom of the surface by 1.7 Å, 0.04 eV above the given state.", "In rev-vdW-DF2 1 of 3 starts of MoI* on the clean face didn't stay as they were. The lowest of those became Mo* + I*, 0.14 eV below the given state, which may be short-lived.", "Mo* moves distant atoms of the slab or the layer by up to 0.42 Å, so its energy may include a change of the face itself.", "The top moves distant atoms of the slab or the layer by up to 0.45 Å, so its energy may include a change of the face itself."]}, "run_times": ["a search for a fragment's layers with the learned potential PET-MAD (89 atoms): 1,412 s on 16 vCPUs (AMD EPYC).", "anneals by molecular dynamics, and relaxations with a learned potential, and not DFT (80 atoms): 109 s on one shared H100.", "relaxations with a learned potential, and not DFT (80 atoms): 2 s on one shared H100.", "rev-vdW-DF2 relaxation of a slab in our DFT code, 5 runs (80 atoms): 53 to 309 s each on 16 vCPUs (AMD EPYC).", "rev-vdW-DF2 single point on a slab in our DFT code, with a search for lower electronic states, 4 runs (80 to 82 atoms): 26 to 880 s each on 16 vCPUs (AMD EPYC, Intel Xeon).", "a search for a fragment's poses with the learned potential PET-MAD (82 atoms): 177 s on 16 vCPUs (AMD EPYC).", "a search for a step's saddles with the learned potential PET-MAD (82 atoms): 657 s on 16 vCPUs (AMD EPYC).", "rev-vdW-DF2 search for a saddle and its ends in our DFT code, with the learned potential PET-MAD choosing the steps (82 atoms): 685 s on 16 vCPUs (AMD EPYC).", "r²SCAN+rVV10 single point on a slab in our DFT code, with a search for lower electronic states, 2 runs (80 to 82 atoms): 158 to 474 s each on 16 vCPUs (AMD EPYC, Intel Xeon).", "optB88-vdW single point on a slab in our DFT code, with a search for lower electronic states, 2 runs (80 to 82 atoms): 47 to 77 s each on 16 vCPUs (AMD EPYC).", "RPBE single point on a slab in our DFT code, with a search for lower electronic states, 2 runs (80 to 82 atoms): 60 to 78 s each on 16 vCPUs (AMD EPYC).", "rev-vdW-DF2 force constants of an adsorbate by finite differences in our DFT code (82 atoms): 210 s on 16 vCPUs (AMD EPYC)."]}